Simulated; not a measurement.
{"formula": "Sr5Si2N6", "space_group": "C2/c", "property": "spin–orbit splittings at the band edges", "method": {"name": "r²SCAN with spin–orbit coupling", "program": "dft", "known_error": "In our tests on 11 semiconductors with no atom heavier than tellurium, r²SCAN's split-off energies were typically 5% under the measured ones (in Carrier and Wei, arXiv:cond-mat/0403409), while its gaps are usually too narrow, and its spin splittings have had only one test against measurement (Sakano et al., arXiv:1205.3005)."}, "notes": ["The bands, and so the gap, were made self-consistent with spin–orbit coupling, with no atom moved.", "The crystal has an inversion, which with time reversal keeps every level twofold, so no band's spins are split.", "Coordinates of k are in the reciprocal axes of the conventional cell.", "The remaining notes are on the crystal's structure and ground state.", "The gap in r²SCAN is typically 20 to 30% too narrow, by our tests."], "caution": "The crystal's structure or ground state is in some doubt; see the notes after the results.", "values": {"r²SCAN_gap_without_the_coupling_eV": 1.83, "r²SCAN_gap_with_the_coupling_eV": 1.84, "valence_top_at": "zone-boundary point k = (1, 0, 0)", "conduction_bottom_at": "Γ", "valence_spin_splitting_meV": 0, "valence_spin_splitting_coefficient_α_eV_Å": 0, "conduction_spin_splitting_meV": 0, "conduction_spin_splitting_coefficient_α_eV_Å": 0}, "structure": {"cell": {"a": 10.138, "b": 6.47, "c": 13.371, "beta": 100.31}, "sites": [["Sr", "4e", 0, 0.1136, 0.25], ["Sr", "8f", 0.0596, 0.2359, 0.9955], ["Sr", "8f", 0.155, 0.4233, 0.7145], ["Si", "8f", 0.2247, 0.3649, 0.4258], ["N", "8f", 0.0653, 0.4485, 0.3745], ["N", "8f", 0.1525, 0.055, 0.6437], ["N", "8f", 0.2226, 0.083, 0.4416]], "relaxed_in": "r²SCAN", "starting_structure": "a calculated one from the Materials Project"}, "ground_state": {"method": "r²SCAN", "program": "dft", "energy_above_hull_meV_per_atom": 0, "magnetic_order": "none"}, "notes_on_the_results": {"notes": ["Without the coupling, neither edge is a threefold level that lies clear of the other bands, so no split-off energy is given.", "The remaining notes are on the crystal's structure and ground state.", "Learned potentials relaxed some other structures of this formula and put them higher, and DFT didn't calculate them, so one may still be lower."]}, "run_times": {"this_property": ["r²SCAN+SOC single point with band energies (26 atoms, 24 k-points, with a search for the band edges over many further k-points): 27 s on 16 vCPUs (AMD EPYC)."]}}